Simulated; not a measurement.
{"formula": "HfTi3C2", "space_group": "P-3m1", "property": "relaxed structure and formation energy", "method": {"name": "r²SCAN", "program": "dft", "known_error": "On alloys and other crystals with few anions or none in our tests, it missed measured formation enthalpies by 0.05 eV per atom and volumes by 1.5% on average. Its competing phases and elements may have used any of our builds. Put on one zero, their energies agreed within 0.13 meV per atom in nine of ten, but about one magnetic run in fifty ended in another state."}, "notes": ["A learned potential took the relaxation's first steps, and DFT finished it. No distortion of lower symmetry was looked for, except any that an order of spins or orbitals brings, so the crystal may be unstable against one.", "The values with spin–orbit coupling rest on a further run, with no atom moved. All the others leave it out.", "The hull is built from a list of measured and predicted phases of these elements, in the same method. Most of those were relaxed by a learned potential and then loosely by DFT, which in a few left the potential's cell as it was.", "In our tests the cohesive energies of 22 transition metals missed by 0.4 eV per atom on average, and a compound carries its elements' errors in proportion.", "The states at the Fermi level are averaged over about 0.1 eV.", "A label such as C1 counts that element's sites, in the structure's order.", "The formation energy is relative to hcp Hf, ω-Ti (lower in r²SCAN than its usual form) and graphite.", "Our list of phases has no other structure of this formula, so none was compared."], "structure": {"cell": {"a": 6.227, "c": 5.04}, "sites": [["Hf", "2d", "1/3", "2/3", 0.2615], ["Ti", "6i", 0.1668, 0.8332, 0.774], ["C", "1a", 0, 0, 0], ["C", "3e", 0.5, 0, 0]], "relaxed_in": "r²SCAN", "before_relaxation": {"source": "a calculated one from the Alexandria database", "space_group": "P-3m1", "cell": {"a": 6.243, "c": 5.056}, "sites": [["Hf", "2d", "1/3", "2/3", 0.2601], ["Ti", "6i", 0.1665, 0.8335, 0.7743], ["C", "1a", 0, 0, 0], ["C", "3e", 0.5, 0, 0]]}}, "values": {"formation_energy_eV_per_atom": -0.693, "energy_above_hull_meV_per_atom": 67, "cohesive_energy_eV_per_atom": 6.63, "band_gap_eV": 0.0, "states_at_fermi_level_per_eV_per_atom": 0.65, "unenhanced_sommerfeld_coefficient_mJ_per_K2_per_mol_of_atoms": 1.52, "density_g_per_cm3": 6.79, "volume_Å3_per_atom": 14.1, "magnetic_order": "none", "formation_energy_with_spin_orbit_eV_per_atom": -0.695, "band_gap_with_spin_orbit_eV": 0.0, "states_at_fermi_level_with_spin_orbit_per_eV_per_atom": 0.66, "dimensions_of_bonding": 3, "is_polar": false, "nearest_neighbours_Å": {"Ti–C": 2.13, "Hf–C": 2.23}, "neighbours": {"Hf": "3 C at 2.23 Å and 12 Ti (3 at 3.04, 6 at 3.12 and 3 at 3.15 Å)", "Ti": "3 C at 2.13 Å, 8 Ti at 2.90 to 3.30 Å and 4 Hf (1 at 3.04, 2 at 3.12 and 1 at 3.15 Å)", "C1": "6 Ti at 2.13 Å [CTi₆ octahedron, angles 86 to 94°]", "C2": "4 Ti at 2.13 Å and 2 Hf at 2.23 Å [CTi₄Hf₂ octahedron, angles 86 to 94°]"}, "lowest_mixture_of_other_formulas": [{"formula": "Ti3C2", "space_group": "Fddd", "share_of_atoms": 0.648, "formation_energy_eV_per_atom": -0.903, "structure_is_from": "Alexandria"}, {"formula": "Hf3C2", "space_group": "Fddd", "share_of_atoms": 0.185, "formation_energy_eV_per_atom": -0.929, "structure_is_from": "Alexandria"}, {"formula": "HfTi2", "space_group": "P6/mmm", "share_of_atoms": 0.167, "formation_energy_eV_per_atom": -0.017, "structure_is_from": "OQMD"}], "energy_above_that_mixture_meV_per_atom": 67}, "notes_on_the_results": {"notes": ["Through its 3 C, Hf shares edges with 3 Ti, and corners with 3 Hf (Hf–C–Hf 180°) and 6 Ti. Through its 3 C, Ti shares edges with 1 Hf and 2 Ti, and corners with 2 Hf and 7 Ti (Ti–C–Ti 94 to 180°).", "No lower state came from starting with parallel or opposed spins."]}, "run_times": {"relaxation_and_ground_state": ["The learned potential PET-MAD, first guess at the structure, which DFT may not use (12 atoms): 12 s on 4 vCPUs (AMD EPYC).", "r²SCAN single point, 9 runs: from 10 s (12 atoms, 243 k-points, light settings) to 46 s (24 atoms, 144 k-points, spin-polarised, light settings) on 4 vCPUs, summing to 3.5 min.", "r²SCAN single point, 3 runs (spin-polarised, light settings): from 15 s (12 atoms, 243 k-points) to 19 s (24 atoms, 144 k-points) on 16 vCPUs (AMD EPYC), summing to 53 s.", "r²SCAN relaxation (12 atoms, 252 k-points, 5 steps): 25 s on 4 vCPUs (Intel Xeon Platinum 8488C).", "r²SCAN single point with band energies (12 atoms, 384 k-points, bands at 165 k-points): 20 s on 4 vCPUs (AMD EPYC 9R45).", "r²SCAN single point with density of states (12 atoms, 150 k-points, 1,200-point k-mesh for the density of states): 19 s on 4 vCPUs (Intel Xeon 6975P-C).", "r²SCAN+SOC single point with density of states (12 atoms, 150 k-points, 1,200-point k-mesh for the density of states): 26 s on 16 vCPUs (Intel Xeon).", "Together these used 40 vCPU-minutes."]}}